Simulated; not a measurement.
{"formula": "La2P4O13", "space_group": "C222_1", "property": "orbital make-up of the electronic states", "method": {"name": "r²SCAN, with Löwdin's projections of the states", "program": "our DFT code", "known_error": "In our tests on 61 crystals, our DFT code and VASP agreed within 0.05 eV on a centre and 1 point on a share nine times in ten, but another choice of orbitals often changes a share by 10 to 60% of itself, and typically moves a centre by 0.1 eV, or by 0.3 for an early metal's d and 0.7 for a metal's p."}, "notes": ["Our DFT code projects the states on free atoms' orbitals, made orthogonal by Löwdin's method, and our own script averages over energy, so counts and shares are approximate.", "A shell's centre is the mean energy of the middle 80% of its filled states, over all its element's atoms, and its marks are the means around their 10% and 90% points. Its count includes its share of the bonds, so a formally empty shell has one too.", "What a shell has below the lowest energy that is counted, as in the 2s bands of N, O and F, is left out, so its count can be short.", "Energies are from the valence-band top, and states are counted down to −12 eV. A shell may have gaps between its marks, so its centre is a mean and needn't be a level. Weight in a distant band can pull a mark far out, and the centre too.", "The shares of the highest filled and the lowest empty state are means over any states that are degenerate with them. Those within 0.3 eV can differ, since a flatter band nearby can outweigh that state.", "The rest of the states lies in shells that aren't named, such as most elements' outer s, or in no orbital, as between the atoms. Most metals' empty p shells aren't projected on, so their neighbours' counts and shares take in part of that weight.", "The d shell of La is wide enough to take in part of the neighbours' states, so its weight in the filled states can be too high.", "The f shell of La is empty in the free atom, so its count is mixed in from other states, and its weight in the filled states depends much on the projection.", "r²SCAN puts the empty f levels of La too low, so their share of the lowest empty states can be too high.", "The remaining notes are on the crystal's structure and ground state.", "The gap in r²SCAN is typically 20 to 30% too narrow, by our tests."], "structure": {"cell": {"a": 7.354, "b": 17.984, "c": 8.891}, "sites": [["La", "8c", 0.2484, 0.1456, 0.3599], ["P", "8c", 0.2052, 0.065, 0.7353], ["P", "8c", 0.2421, 0.3422, 0.4996], ["O", "4b", 0, 0.9079, 0.25], ["O", "8c", 0.0846, 0.1494, 0.0937], ["O", "8c", 0.0835, 0.3456, 0.6106], ["O", "8c", 0.2103, 0.387, 0.1177], ["O", "8c", 0.2187, 0.4161, 0.3981], ["O", "8c", 0.2175, 0.0169, 0.2866], ["O", "8c", 0.242, 0.276, 0.3972]], "relaxed_in": "r²SCAN", "starting_structure": "a calculated one from the Materials Project"}, "values": {"filled_shells": {"La 5d": {"electrons_per_atom": 1.0, "centre_eV": -3.13, "lower_mark_eV": -5.8, "upper_mark_eV": -0.8}, "La 4f": {"electrons_per_atom": 0.2, "centre_eV": -2.03, "lower_mark_eV": -5.0, "upper_mark_eV": -0.4}, "P 3p": {"electrons_per_atom": 1.1, "centre_eV": -5.17, "lower_mark_eV": -9.4, "upper_mark_eV": -2.1}, "O 2p": {"electrons_per_atom": 4.9, "centre_eV": -2.51, "lower_mark_eV": -6.2, "upper_mark_eV": -0.5}}, "shares_within_0.3_eV_of_the_valence_band_top_percent": {"O 2p": 97, "La 5d": 1, "La 4f": 1, "the rest": 1}, "shares_within_0.3_eV_of_the_conduction_band_bottom_percent": {"La 4f": 97, "La 5d": 1, "O 2p": 1, "the rest": 1}, "shares_of_the_highest_filled_state_percent": {"O 2p": 97, "La 4f": 1, "the rest": 1}, "shares_of_the_lowest_empty_state_percent": {"La 4f": 94, "La 5d": 2, "the rest": 2}}, "ground_state": {"method": "r²SCAN", "program": "our DFT code", "energy_above_hull_meV_per_atom": 20, "magnetic_order": "none"}, "notes_on_the_results": {"notes": ["The remaining notes are on the crystal's structure and ground state.", "Another structure of this formula, one from the Materials Project in space group C2/c, lies 10 meV per atom below the crystal."]}, "run_times": {"this_property": ["Our DFT code, r²SCAN single point with density of states (38 atoms, 48 k-points, 448-point k-mesh for the density of states): 3.2 min on 16 vCPUs (AMD EPYC)."]}}